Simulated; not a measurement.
{"formula": "SrSnO3", "space_group": "Pnma", "property": "point defect", "of": {"defect": "Cl on O's site", "site": ["O", "4c", 0.4865, 0.25, 0.5673]}, "method": {"name": "HSE06 supercell at one k-point, with the atoms held where r²SCAN left them after a search in PBEsol, and corrected for its size", "program": "VASP 6.6.1, with our DFT code for the band gap and the permittivities, and pydefect 0.10.1 for the correction", "known_error": "Twenty donors' levels were 0.13 eV from measured ones on average, but the eight deeper than 0.1 eV were 0.3 off and the worst 1.2."}, "notes": ["Charges from +1 to −1 were calculated, in a supercell of 80 atoms whose images lie 11.4 Å apart. There, at one mean-value k-point, away from Γ, VASP relaxed nine defect structures with PBEsol, and then, with r²SCAN, the best at each charge that the defect held. A relaxation stops, often at its first step in the second functional, once it is predicted to gain under 4 meV more in the first or 8 meV in the second, and that gain is counted. One that runs out of steps may have up to 50 meV left. The size correction (after Kumagai and Oba) uses a static permittivity of 14.5 to 17.0 by axis. Of two sites it is on the one that is lowest at a charge of +1, by 0.04 eV in PBEsol. Its other charges were started only there, and on another site its levels may differ.", "Only the nearest neighbours are listed, so longer bonds may be left out.", "The remaining notes are on the crystal's structure and ground state.", "The gap in r²SCAN is typically 20 to 30% too narrow, by our tests."], "caution": "Some of these results are doubtful; see the notes after them.", "values": {"host_band_gap_eV": 3.53, "stable_charges": [1, 0], "further_charges_may_be_stable": true, "transition_levels": [{"charges": "+1/0", "above_valence_band_eV": 3.51, "below_conduction_band_eV": 0.02, "kind": "shallow donor"}]}, "structure": {"cell": {"a": 5.73, "b": 8.087, "c": 5.721}, "sites": [["Sr", "4c", 0.0268, 0.25, 0.4944], ["Sn", "4a", 0, 0, 0], ["O", "4c", 0.4865, 0.25, 0.5673], ["O", "8d", 0.2178, 0.5354, 0.7174]], "relaxed_in": "r²SCAN", "starting_structure": "a measured one from the Crystallography Open Database"}, "ground_state": {"method": "r²SCAN", "program": "our DFT code", "energy_above_hull_meV_per_atom": 0, "magnetic_order": "none"}, "notes_on_the_results": {"notes": ["VASP then ran HSE06 on two of the defect's structures and on the perfect cell, with the atoms held. Those are the states that were stable in r²SCAN or might become so, and the hybrid hasn't tested any other charge. The valence-band top is the perfect cell's highest level, moved by r²SCAN's step from its k-point to the true top, and the gap of 3.5 eV is HSE06's by our DFT code. These values leave out spin–orbit coupling, which hardly changes the ground state's gap.", "As the Fermi level rises through the gap, the defect's charge goes from +1 to 0. (+1/0) is shallow: no deeper state of its electron was found, and a hydrogen-like model with a calculated band mass of 0.36 free-electron masses binds it by roughly 0.02 eV. No negative state was found to be stable in the gap.", "Counting from the valence-band top, the study from r²SCAN's energies, in the same gap, has (+1/0) shallow, about 0.02 eV from the conduction-band bottom by a hydrogen-like model.", "At a charge of +1, it has 2 Sn at 2.40 Å and 4 Sr at 2.68 to 3.42 Å, where O had 2 Sn at 2.06 Å and 4 Sr at 2.52 to 3.22 Å.", "In HSE06 some of the charge is in a band at a charge of 0, so that state is left out.", "At a charge of −1 the extra electrons spread widely from each of the search's usual starting structures that settled in PBEsol, whose conduction band lies too low. So four distorted starting structures were relaxed again at a k-point where that band lies 0.76 eV higher. None gave a settled structure with those electrons localised in the gap. A DX centre isn't ruled out.", "These further numbers aren't settled. A state at a charge of 0 isn't counted, since some of the charge is in a band. If it is counted, then by HSE06's own states, at +1 and 0, (+1/0) lies 0.43 eV inside the conduction band. The energy of so spread an electron depends on the cell. At its one k-point, the perfect crystal's lowest empty level lies 0.72 eV above the conduction-band bottom, and the electron gains up to 0.12 eV by exchange with itself.", "A shallow level's depth isn't the hybrid's own, since the model takes its mass and permittivity from the study in r²SCAN. HSE06 often makes so wide a gap too narrow, by a few tenths of an eV or, in the widest, by over 2 eV, so levels may lie further from one edge or both than is given, and one just inside the true gap may be missed."]}, "run_times": {"this_property": ["Our DFT code, r²SCAN single point (20 atoms, 36 k-points): 25 s on 4 vCPUs (Intel Xeon Platinum 8259CL).", "Our DFT code, HSE06 single point (20 atoms, 32 k-points): 49 s on 16 vCPUs (AMD EPYC).", "Our DFT code, r²SCAN single point with band energies (20 atoms, 64 k-points, bands at 4 k-points): 11 s on 16 vCPUs (AMD EPYC).", "Our DFT code, r²SCAN DFPT Γ-point phonons, permittivity and Born charges with their ground state (20 atoms, 72 k-points, further k-points of its own for the field's response): 73 s on 16 vCPUs (Intel Xeon).", "pydefect, finite-size charge corrections, 10 runs: 2 s each on 4 vCPUs, summing to 20 s.", "Its runs, timed or not, include those on the perfect crystal, and the semilocal search for the defect's structures."]}}